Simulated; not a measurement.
{"formula": "YHf3Fe8", "space_group": "R3m", "property": "relaxed structure and formation energy", "method": {"name": "r²SCAN", "program": "dft", "known_error": "On magnetic metals in our tests, it missed measured formation enthalpies by 0.08 eV per atom and volumes by 2% on average. Its competing phases and elements may have used any of our builds. Put on one zero, their energies agreed within 0.13 meV per atom in nine of ten, but about one magnetic run in fifty ended in another state."}, "notes": ["A learned potential took the relaxation's first steps, and DFT finished it. No distortion of lower symmetry was looked for, except any that an order of spins or orbitals brings, so the crystal may be unstable against one.", "The values with spin–orbit coupling rest on a further run, with no atom moved and the spins started along c. All the others leave it out.", "The hull is built from a list of measured and predicted phases of these elements, in the same method. Most of those were relaxed by a learned potential and then loosely by DFT, which in a few left the potential's cell as it was.", "In our tests the cohesive energies of 22 transition metals missed by 0.4 eV per atom on average, and a compound carries its elements' errors in proportion.", "The states at the Fermi level are averaged over about 0.1 eV.", "A label such as Hf1 counts that element's sites, in the structure's order.", "The formation energy is relative to hcp Y (ferromagnetic in r²SCAN, unlike the real metal; the moments lower that metal by about 40 meV per Y atom), hcp Hf and ferromagnetic bcc Fe.", "Our list of phases has no other structure of this formula, so none was compared.", "r²SCAN puts the magnetic metals Cr, Fe and Co too low in energy beside many of their compounds, so one that has been made can seem unstable, most of all where that element is among its competing phases. In our tests, the formation energies of CoSb, Co₂P, Zr₂Co, HfCo₂, FeGe, FeSi and Cr₃Si lay about 0.1 to 0.2 eV per atom above measured ones, but those of Pt's alloys with Cr or Fe (CrPt₃, FePt, FePt₃ and Fe₃Pt) lay about as far below.", "r²SCAN can give a metal moments that are too large, or that the real one lacks, and can choose the wrong order."], "values": {"formation_energy_eV_per_atom": -0.164, "energy_above_hull_meV_per_atom": 32, "cohesive_energy_eV_per_atom": 5.21, "band_gap_eV": 0.0, "states_at_fermi_level_per_eV_per_atom": 0.52, "unenhanced_sommerfeld_coefficient_mJ_per_K2_per_mol_of_atoms": 1.22, "density_g_per_cm3": 9.89, "volume_Å3_per_atom": 14.98, "magnetic_order": "ferrimagnetic", "kind_of_order_is_decided_in_this_method": true, "net_moment_μB_per_formula_unit": 14.44, "formation_energy_with_spin_orbit_eV_per_atom": -0.167, "band_gap_with_spin_orbit_eV": 0.0, "states_at_fermi_level_with_spin_orbit_per_eV_per_atom": 0.5, "dimensions_of_bonding": 3, "is_polar": true, "nearest_neighbours_Å": {"Fe–Fe": 2.49, "Hf–Fe": 2.89, "Y–Fe": 2.95}, "neighbours": {"Y": "12 Fe (3 at 2.95, 6 at 2.97 and 3 at 2.99 Å) and 4 Hf (3 at 3.09 and 1 at 3.11 Å)", "Hf1": "12 Fe (3 at 2.89 and 9 at 2.94 Å), 3 Hf at 3.07 Å and 1 Y at 3.11 Å", "Hf2": "12 Fe (3 at 2.91, 6 at 2.93 and 3 at 2.95 Å) and 4 Hf (1 at 3.05 and 3 at 3.07 Å)", "Hf3": "12 Fe (9 at 2.95 and 3 at 3.03 Å), 1 Hf at 3.05 Å and 3 Y at 3.09 Å", "Fe1": "6 Fe (3 at 2.54 and 3 at 2.55 Å), 3 Y at 2.95 Å and 3 Hf at 2.95 Å [icosahedron]", "Fe2": "6 Fe at 2.49 Å and 6 Hf (3 at 2.94 and 3 at 2.95 Å) [icosahedron]", "Fe3": "6 Fe at 2.49 to 2.55 Å, 4 Hf (1 at 2.91, 2 at 2.94 and 1 at 3.03 Å) and 2 Y at 2.97 Å [icosahedron]", "Fe4": "6 Fe at 2.49 to 2.54 Å, 5 Hf (1 at 2.89, 2 at 2.93 and 2 at 2.95 Å) and 1 Y at 2.99 Å [icosahedron]"}, "lowest_mixture_of_other_formulas": [{"formula": "HfFe2", "space_group": "Fd-3m", "share_of_atoms": 0.75, "formation_energy_eV_per_atom": -0.256, "structure_is_from": "the Materials Project"}, {"formula": "Y6Fe23", "space_group": "Fm-3m", "share_of_atoms": 0.21, "formation_energy_eV_per_atom": -0.017, "structure_is_from": "the Materials Project"}, {"formula": "Y", "share_of_atoms": 0.04}], "energy_above_that_mixture_meV_per_atom": 32}, "structure": {"cell": {"a": 5.026, "c": 24.656}, "sites": [["Y", "3a", 0, 0, 0], ["Hf", "3a", 0, 0, 0.126], ["Hf", "3a", 0, 0, 0.4999], ["Hf", "3a", 0, 0, 0.6234], ["Fe", "3a", 0, 0, 0.3123], ["Fe", "3a", 0, 0, 0.8126], ["Fe", "9b", 0.166, 0.834, 0.3976], ["Fe", "9b", 0.1675, 0.8325, 0.8942]], "relaxed_in": "r²SCAN", "before_relaxation": {"source": "a calculated one from the Alexandria database", "space_group": "R3m", "cell": {"a": 4.985, "c": 24.495}, "sites": [["Y", "3a", 0, 0, 0], ["Hf", "3a", 0, 0, 0.1262], ["Hf", "3a", 0, 0, 0.5], ["Hf", "3a", 0, 0, 0.6234], ["Fe", "3a", 0, 0, 0.3123], ["Fe", "3a", 0, 0, 0.8125], ["Fe", "9b", 0.1661, 0.8339, 0.3978], ["Fe", "9b", 0.1679, 0.8321, 0.8942]]}}, "run_times": {"relaxation_and_ground_state": ["The learned potential PET-OMat, first guess at the structure, which DFT may not use (12 atoms): 11 s on 4 vCPUs (AMD EPYC).", "r²SCAN single point, 2 runs (12 atoms, spin-polarised): 55 s (64 k-points) and 76 s (256 k-points, light settings) on 4 vCPUs (AMD EPYC).", "r²SCAN relaxation, 4 runs (spin-polarised, 6 steps): from 29 s (12 atoms, 256 k-points) to 65 s (24 atoms, 128 k-points) on 16 vCPUs (AMD EPYC), summing to 3.0 min.", "r²SCAN single point, 9 runs (12 atoms, 256 k-points, light settings): from 26 s to 71 s (spin-polarised) on 4 vCPUs (AMD EPYC), summing to 6.4 min.", "r²SCAN single point, 13 runs (spin-polarised): from 22 s (12 atoms, 500 k-points) to 67 s (24 atoms, 256 k-points) on 16 vCPUs (AMD EPYC), summing to 8.4 min.", "r²SCAN single point with band energies (12 atoms, 500 k-points, bands at 150 k-points, spin-polarised): 47 s on 16 vCPUs (AMD EPYC).", "r²SCAN single point with density of states (12 atoms, 108 k-points, 864-point k-mesh for the density of states, spin-polarised): 23 s on 16 vCPUs (AMD EPYC).", "r²SCAN+SOC single point with density of states (12 atoms, 108 k-points, 864-point k-mesh for the density of states): 79 s on 16 vCPUs (AMD EPYC).", "Together these used 4.3 vCPU-hours."]}}